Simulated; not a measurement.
{"formula": "TbO(OH)", "space_group": "P2_1/m", "property": "lattice thermal conductivity", "of": {"temperature_K": 600}, "method": {"name": "the phonons' Boltzmann equation with three-phonon, four-phonon and isotope scattering, and wave-like tunnelling between branches, on forces from r²SCAN", "program": "Our DFT code, phono3py 4.13 and FourPhonon 1.3, with our own scripts for the force constants", "known_error": "In our tests near 300 K, some in PBEsol, crystals that were too anharmonic for this method or had imaginary modes came out at 0.3 to 4 times the measured value."}, "notes": ["The crystal is taken as perfectly ordered, and any mixing of its elements on one kind of site, as in a solid solution, would usually lower the conductivity, and greatly if their masses differ widely.", "An element's sites are numbered in the order in which the structure lists them.", "Wavevectors q are in the reciprocal axes of the conventional cell.", "Our tests of these vibrations against measurement had no crystal with a partly filled 4f shell in the core.", "The remaining notes are on the crystal's structure and ground state.", "Tb is calculated as trivalent, with its 4f electrons held in the core, so their moment and levels are left out. Its PAW file is pslibrary's, regenerated with an added f projector that was set by agreement with VASP.", "Tb's filled 4f level can really lie above the anions' bands, and narrow the gap greatly.", "The gap in r²SCAN is usually too narrow, unless a real 4f level lies inside it."], "caution": "Some of these results are doubtful; see the notes after them.", "structure": {"cell": {"a": 4.314, "b": 3.661, "c": 6.001, "beta": 108.97}, "sites": [["Tb", "2e", 0.1668, 0.25, 0.3104], ["O", "2e", 0.7345, 0.25, 0.4508], ["O", "2e", 0.7489, 0.25, 0.9382], ["H", "2e", 0.5196, 0.25, 0.9221]], "relaxed_in": "r²SCAN", "starting_structure": "a calculated one from the Materials Project"}, "values": {"conductivity_W_per_m_K": null}, "ground_state": {"method": "r²SCAN", "program": "our DFT code", "energy_above_hull_meV_per_atom": 0, "magnetic_order_without_4f_moments": "none"}, "notes_on_the_results": {"notes": ["The conductivity isn't settled, since at 600 K the calculated widths of its phonons are on average 99.1% of their frequencies, counting none as over 100%, and we trust this perturbation theory only up to 8%. Without four-phonon scattering, whose calculated rates are unsure once they are so high, the mean width would be 18.9%. The fitted force constants give no imaginary phonon.", "The solution itself came to 0.21 W/(m K), as a mean over directions. That and the figures below may be far off, and count as no values. In our tests, crystals that were too anharmonic mostly came out at 0.4 to 0.9 times their measured conductivities, but CuI at 4 times. The force constants were fitted to the forces in 178 randomly displaced supercells, with Born charges found by perturbation theory in our DFT code with r²SCAN.", "By direction, the solution came to 0.51 W/(m K) along a, 0.05 along b and 0.09 along c, and its principal values are 0.05, 0.06 and 0.51. The lowest lies along b. These values by direction aren't settled, since the mesh of phonons is too coarse for them.", "The heat capacity is 3.16 MJ/(m³ K). In displacements as large as classical thermal motion's, the cubic forces are 26% of the harmonic ones. The strongest bonds set that figure, which says little of a loosely held atom. Over all the modes, most of which carry little heat, the phonons' widths are on average 99.1% of their frequencies, and would be 18.9% without four-phonon scattering. Four-phonon collisions make 87% of the scattering of those that carry the heat.", "Half of the heat is carried by phonons below 47 cm⁻¹, and nine tenths below 383, in a spectrum that reaches 3810 and whose widest gap runs from 810 to 3790. Half is carried by free paths of over 0.52 nm, in modes that hold 0.11% of the heat capacity. Half is carried by phonons that are faster than 2.6 km/s, and half by those that live longer than 0.14 ps. These medians follow whichever modes still carry the heat, so more scattering can raise them.", "By frequency, in steps of 50 cm⁻¹ from zero, the shares of the heat are 51, 13, 10, 7, 0, 2, 3, 4, 2 and 2%, with 4% above 500. By branch, counted from the lowest at each wavevector, the first 6 carry 17, 18, 34, 4, 2 and 2%, and the other 18 together 24%.", "These are the 8 modes with the largest shares of the heat on this mesh of 1,287 wavevectors, each with its number of equivalent wavevectors, its frequency, speed and lifetime, and their joint share: branch 3 at q = (0, 0, 1/9), ×2, 35 cm⁻¹, 5.3 km/s, 1.1 ps, 24.7%; branch 1 at q = (2/11, 0, 0), ×2, 38 cm⁻¹, 2.5 km/s, 1.2 ps, 4.6%; branch 3 at q = (1/11, 0, 0), ×2, 39 cm⁻¹, 5.0 km/s, 0.14 ps, 3.1%; branch 3 at q = (0, 1/13, 0), ×2, 36 cm⁻¹, 5.0 km/s, 0.13 ps, 2.8%; branch 2 at q = (0, 0, 2/9), ×2, 36 cm⁻¹, 2.6 km/s, 0.58 ps, 2.3%; branch 2 at q = (1/11, 0, −2/9), ×2, 34 cm⁻¹, 2.5 km/s, 0.50 ps, 2.0%; branch 1 at q = (0, 1/13, 0), ×2, 16 cm⁻¹, 2.4 km/s, 0.34 ps, 1.8%; branch 1 at q = (1/11, 0, 0), ×2, 19 cm⁻¹, 2.6 km/s, 0.28 ps, 1.6%. The modes nearest Γ also stand for the longer waves that the mesh misses, so their shares, and those of the lowest frequencies, depend on the mesh. The four-phonon rates are sampled at random, so the lifetime and share of a mode that is scattered mostly that way can be far off.", "It would be the same with one isotope of each element, and the same by relaxation times. Tunnelling between modes gives 93% of it, or 0.19 W/(m K), which is left out of the shares of the heat above. In grains of 100 nm, whose walls scatter every phonon, it is 0.21 W/(m K), or 100% as much. That includes 0.19 W/(m K) of tunnelling, which was calculated again with the walls' scattering added to the modes' widths. Of the heat in those grains, tunnelling aside, half is carried below 48 cm⁻¹ and nine tenths below 385, and the lowest three branches carry 68%. Tunnelling isn't calculated again for the mean value with one isotope of each element, but is held at 0.19 W/(m K). No value is given without four-phonon scattering, since it came out over three times as high or unphysical, as can happen where a mode has almost no three-phonon decay on the mesh.", "By the fitted force constants, the lowest optical mode at Γ is 88 cm⁻¹, moving the atoms mostly along b, with 70% of its kinetic energy on H and 28% on O (27% on O2); and the lowest mode of the waves that double the cell, at q = (0, 0, 1/2), is 57 cm⁻¹, moving the atoms mostly along b, with 88% of its kinetic energy on Tb and 12% on O. A mode can be low because its atoms are heavy, so these shares needn't show which atom is held most loosely.", "At 600 K its phonons are strongly damped. Heat then also shifts their frequencies, which is left out, and can change the value by a third or more. The widths and the four-phonon share may be too high, and the conductivity too low, since the crystal has stiff bonds, with phonons up to 3810 cm⁻¹, and where such bonds swing, as in a molecular ion, this method can overstate four-phonon scattering. The 4f levels of Tb, which scatter phonons and hold heat in a real crystal, are left out. Hydrogen's zero-point motion is large, and its effect on the force constants is left out. In our test, r²SCAN gave LiH 1.5 times its measured conductivity, and NaH 3 times a pressed pellet's.", "In its harmonic spectrum, by frozen waves, a mode at Γ or on the zone's boundary is too soft, beside the calculation's noise, to be sure of its frequency or that it's real."]}, "run_times": {"this_property": ["Drawing of randomly displaced supercells: 1 s on 4 vCPUs (AMD EPYC).", "Our DFT code, r²SCAN single point, 182 runs: from 6 s (24 atoms, 12 k-points) to 22 s (40 atoms, 12 k-points) on 4 vCPUs (AMD EPYC), summing to 33 min.", "Our DFT code, r²SCAN DFPT permittivity and Born charges with their ground state (8 atoms, 96 k-points, 128-point k-mesh for the field's response in a reduced basis, 384-point k-mesh for the sum of the electric susceptibility): 33 s on 16 vCPUs (AMD EPYC).", "phono3py and FourPhonon, phonon Boltzmann transport with three-phonon scattering and randomly sampled four-phonon processes, after a fit of force constants to given forces (8 atoms, 1,287 three-phonon q-points): 4.0 min on 16 vCPUs (AMD EPYC).", "Together these used 3.4 vCPU-hours."]}}